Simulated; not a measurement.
{"formula": "Hg0.886Zn0.114Se", "space_group": "F-43m", "property": "random alloy", "of": {"alloy": "Hg1-xZnxSe", "x": 0.114}, "method": {"name": "r²SCAN+rVV10 on a special quasirandom cell of 70 atoms, at 0 K and without the entropy of mixing; the gap is HSE06's without spin–orbit coupling, self-consistent on one k-point, plus what a dense mesh adds in the end members, and with degenerate band edges averaged", "program": "The DFT code, and icet 4.0 for the arrangement", "known_error": "In our tests on 14 alloys of tetrahedral semiconductors, the gap (with spin–orbit coupling, where that was calculated) was on average 0.2 eV narrower than the measured one (mostly at low temperature); and six alloys' interaction parameters lay on average 0.03 eV from those fitted to phase diagrams, usually above."}, "notes": ["HgSe's gap counts as negative, since its bands are inverted.", "The cell holds only 4 Zn atoms, so it is a rough stand-in for a random alloy, above all for the bowing.", "The distances are means over each shared site's 4 nearest atoms.", "The formation energy is relative to solid Hg, hcp Zn and trigonal Se."], "structure": {"cell": {"a": 6.081}, "sites": [[{"Hg": 0.886, "Zn": 0.114}, "4a", 0, 0, 0], ["Se", "4c", 0.25, 0.25, 0.25]], "relaxed_in": "r²SCAN+rVV10", "starting_structure": "one between the relaxed HgSe and ZnSe, both begun in the structure of HgSe, which is a measured one from the Crystallography Open Database"}, "values": {"band_gap_eV": 0.06, "band_gap_with_spin_orbit_eV": 0, "gap_type": "direct", "valence_top_at": "Γ", "conduction_bottom_at": "Γ", "bowing_at_this_x_eV": 0.29, "end_members_gaps_in_this_structure_eV": {"HgSe": -0.22, "ZnSe": 2.48}, "mixing_energy_meV_per_atom": 4.8, "interaction_parameter_eV_per_shared_site": 0.094, "formation_energy_eV_per_atom": -0.293, "density_g_per_cm3": 7.8, "volume_Å3_per_atom": 28.11, "volume_above_vegards_law_percent": -0.3, "mean_nearest_neighbour_distances_Å": {"Hg–Se": 2.66, "Zn–Se": 2.46}}, "ground_state": {"method": "r²SCAN+rVV10", "program": "dft", "energy_above_hull_meV_per_atom": 26}, "notes_on_the_results": {"notes": ["The gap with spin–orbit coupling is HSE06's, less the 0.09 eV by which the coupling raises the valence top in r²SCAN+rVV10 in this cell.", "With the coupling the bands are inverted, the s-like level lying 0.03 eV below the p-like top.", "Among measured and predicted phases the hull is of HgSe (P3_221) and ZnSe (F-43m), and lies 21 meV per atom below the end members in this structure, from which the mixing energy is taken.", "The structure is the supercell's average, in HgSe's symmetry, and the atoms lie up to 0.27 Å from its sites. A learned potential took the relaxation's first steps, and DFT finished it.", "The HgSe on the hull lies 24 meV per atom below its usual form, which is in space group F-43m (COD 9000047)."]}, "run_times": {"this_property": ["The learned potential PET-MAD, first guess at the structure, which DFT may not use, 2 runs (2 atoms): 10 to 12 s each on 4 vCPUs.", "r²SCAN+rVV10 single point, 4 runs (2 atoms): from 5 s (6×6×6 k-mesh, spin-polarised) to 7 s (1,024 k-points, spin-polarised, light settings) on 4 vCPUs (AMD EPYC), summing to 22 s.", "r²SCAN+rVV10 relaxation, 2 runs (2 atoms): 11 s (12×12×12 k-mesh, 5 steps) and 12 s (15×15×15 k-mesh, 3 steps) on 4 vCPUs (AMD EPYC).", "r²SCAN+rVV10 single point with band energies, 3 runs (2 atoms, 9×9×9 k-mesh): from 5 s (bands at 2 k-points) to 9 s (bands at 413 k-points) on 4 vCPUs (AMD EPYC), summing to 21 s.", "r²SCAN+rVV10 single point with density of states (2 atoms, 13×13×13 k-mesh): 7 s on 4 vCPUs (AMD EPYC).", "r²SCAN+rVV10+SOC single point with density of states (2 atoms, 13×13×13 k-mesh): 27 s on 4 vCPUs (AMD EPYC).", "r²SCAN+rVV10+SOC single point with band energies (2 atoms, 13×13×13 k-mesh, bands at 7 k-points): 14 s on 4 vCPUs (AMD EPYC).", "r²SCAN+rVV10 single point, 4 runs (2 atoms): from 7 s (6×6×6 k-mesh, spin-polarised) to 13 s (280 k-points) on 4 vCPUs (Intel Xeon), summing to 36 s.", "r²SCAN+rVV10 relaxation (2 atoms, 6×6×6 k-mesh, 5 steps): 8 s on 4 vCPUs (Intel Xeon).", "r²SCAN+rVV10 relaxation (70 atoms, 2×2×2 k-mesh, 5 steps): 3.2 min on 16 vCPUs (Intel Xeon).", "r²SCAN+rVV10 single point with band energies, 4 runs (2 atoms): from 3 s (6×6×6 k-mesh, bands at 68 k-points) to 4 s (6×6×6 k-mesh, bands at 2 k-points) on 4 vCPUs, summing to 13 s.", "r²SCAN+rVV10 single point with band energies (70 atoms, 1 k-point, bands at 1 k-point): 30 s on 16 vCPUs (Intel Xeon).", "The learned potential PET-MAD, relaxations of the shaken end members, with the choice of their supercell (70 atoms): 52 s on 4 vCPUs (AMD EPYC).", "HSE06 single point with band energies, 4 runs (2 atoms, bands at 1 k-point): from 5 s to 10 s (both of those: 6×6×6 k-mesh) on 16 vCPUs (Intel Xeon), summing to 27 s.", "icet and the learned potential PET-MAD, search for a special quasirandom structure, and its relaxation to start DFT from (70 atoms): 53 s on 4 vCPUs (AMD EPYC).", "r²SCAN+rVV10+SOC single point with band energies, 2 runs (2 atoms, 35 k-points, bands at 1 k-point): 4 to 10 s each on 4 vCPUs.", "r²SCAN+rVV10+SOC single point with band energies (70 atoms, 1 k-point, bands at 1 k-point): 3.0 min on 16 vCPUs (Intel Xeon).", "HSE06 single point with unfolded bands (70 atoms, 1 k-point, bands at 1 k-point): 18 min on 32 vCPUs (Intel Xeon).", "Together these used 12 vCPU-hours.", "Of these, the runs added for a random alloy's supercell (methods run: a learned potential, r²SCAN+rVV10, HSE06, r²SCAN+rVV10+SOC) used 12 vCPU-hours.", "A calculation may also rest on runs that weren't added for it.", "Its runs, timed or not, include those on its pure end members."]}}